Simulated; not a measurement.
{"formula": "DyNiIn2", "space_group": "Cmcm", "property": "electron–phonon coupling and superconductivity", "method": {"name": "Harmonic phonons and their coupling to the electrons by linear response in r²SCAN, without spin–orbit coupling, and then the isotropic Eliashberg equations, with an assumed μ* of 0.13, the conventional value (arXiv:cond-mat/9604124), which we take at the phonons' root mean square energy", "program": "our DFT code", "known_error": "In our tests on 39 superconductors it gave 0.3 to 5.5 times the measured transition temperature, and typically 1.3 times, on 20 its λ was typically 1.5 times the value inferred from experiment, and a few metals that hardly superconduct, or don't, got transitions of up to 12 K, but no crystal in those tests has 4f moments."}, "notes": ["The mesh of phonons stands for a supercell 13 Å wide. The electrons' smearing of 0.4 eV, with which the phonons were calculated, can hide a weak charge-density wave. For the sums over the Fermi surface, the phonons and their coupling were interpolated onto a much denser mesh.", "With an eighth of the points on the mesh for the Fermi surface, λ comes out within 1%. The full mesh's density of states is within 3% of the converged one. The phonons' own mesh wasn't refined. At q = (0, 0, 0.5), q = (0, 1, 0.5) and q = (0.5, 0.5, 0) in the reciprocal axes of the cell that is given, where a distortion would double the primitive cell, the phonons are merely interpolated, so an instability there could be missed.", "The 4f moments of Dy, which would break the pairs and could remove any transition, are left out.", "A transition temperature of zero means that none was found down to 0.1 K.", "The remaining notes are on the crystal's structure and ground state.", "Dy is calculated as trivalent, with its 4f electrons held in the core, so their moment and levels are left out. Its PAW file is pslibrary's, regenerated with an added f projector that was set by agreement with VASP."], "values": {"electron_phonon_coupling_lambda": 0.27, "lambda_by_the_element_that_moves": {"Dy": 0.09, "Ni": 0.05, "In": 0.13}, "three_lowest_branches_share_of_lambda_percent": 24, "most_strongly_coupled_share_of_the_zone_that_gives_half_of_lambda_percent": 43, "superconducting_temperature_without_4f_moments_K": 0.0, "superconducting_temperature_at_other_mu_star_without_4f_moments_K": {"0.10": 0, "0.16": 0}, "superconducting_temperature_anisotropic_without_4f_moments_K": 0.0, "sommerfeld_coefficient_with_phonon_enhancement_mJ_per_K2_per_mol_of_formula_units": 4.8, "states_of_both_spins_at_fermi_level_per_eV_per_atom": 0.4, "plasma_energy_eV": 3.7, "root_mean_square_fermi_speed_1e6_m_per_s": 0.52, "coupling_weighted_logarithmic_mean_phonon_energy_meV": 12, "coupling_weighted_root_mean_square_phonon_energy_meV": 14, "lambda_times_mean_square_phonon_energy_meV2": 51, "phonon_energy_below_which_half_of_lambda_lies_meV": 11, "highest_phonon_energy_meV": 25}, "structure": {"cell": {"a": 4.305, "b": 10.418, "c": 7.29}, "sites": [["Dy", "4c", 0, 0.0678, 0.25], ["Ni", "4c", 0, 0.788, 0.25], ["In", "8f", 0, 0.3558, 0.0492]], "relaxed_in": "r²SCAN", "starting_structure": "a calculated one from the Materials Project"}, "ground_state": {"method": "r²SCAN", "program": "our DFT code", "energy_above_hull_meV_per_atom": 0, "magnetic_order_without_4f_moments": "none"}, "run_times": {"this_property": ["Our DFT code, r²SCAN single point, 2 runs (8 atoms): 14 s (72 k-points) and 41 s (540 k-points) on 4 vCPUs (Intel Xeon).", "Our DFT code, r²SCAN relaxation (8 atoms, 240 k-points, 2 steps): 9 s on 16 vCPUs (Intel Xeon).", "Our DFT code, r²SCAN DFPT electron–phonon coupling with its ground state, Boltzmann resistivity and Eliashberg equations (8 atoms, 324 k-points, 12-point q-mesh, 6,144-point fine k- and q-mesh): 99 min on 60 vCPUs (Intel Xeon).", "Together these used 99 vCPU-hours."]}}